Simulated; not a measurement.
{"formula": "MnRhSb", "space_group": "F-43m", "property": "optical response and colour of a metal", "method": {"name": "r²SCAN", "program": "dft", "known_error": "In our tests on 21 metals, its reflectance near 633 nm missed the measured one by 4 percentage points in the median, but by 19 to 28 in copper, TiN and AuAl₂, and in an earlier test by 38 in VN."}, "notes": ["The spectrum is that of independent particles, without local fields or spin–orbit coupling. The free electrons' damping isn't calculated, but taken as 0.1 eV. The transitions between bands are smeared by 0.1 eV, and their lifetimes, which would smooth peaks and dips, are left out.", "A reflectance is a flat surface's at normal incidence, and the colour is that of its mirror reflection in daylight. They and ε are means over polarisations. The film is free-standing and has that mean ε, and the sunlight is AM1.5G. The sphere is far smaller than the wavelength, and a value for a range is a mean over photon energy.", "These are the figures of the magnetic order that is given, and can change much with that order. The plasma energy and colour can be far off if the moments are false.", "The lowest plasmon is taken as the first energy at which ε₁ rises through zero with an ε₂ under 2, or under 5 if that zero is sharp. The strongest peak of energy loss can lie far higher. Over 8 eV ε₁ often grazes zero, so the plasmon can be many eV wide, and another zero could have counted. Its energy hasn't been tested against measurement.", "The remaining notes are on the crystal's structure and ground state.", "A real form can lie above another if it is made at high pressure or temperature. DFT can also misrank two forms, as r²SCAN puts rutile above anatase, and hcp Co above bcc.", "r²SCAN can give a metal moments that are too large, or that the real one lacks, and can choose the wrong order.", "r²SCAN's large moments on Mn made several metals' volumes over 5% too large in our tests."], "caution": "The crystal's structure or ground state is in some doubt; see the notes after the results.", "values": {"unscreened_plasma_energy_of_free_electrons_eV": 5.5, "lowest_plasmon_eV": 15.3, "interband_onset_eV": null, "reflectance_percent": {"450 nm": 45, "550 nm": 37, "633 nm": 38, "650 nm": 38}, "permittivity_at_633_nm": {"ε1": 4.6, "ε2": 11}, "interband_ε2": {"0.5 eV": 33, "0.75 eV": 18, "1 eV": 5.6, "1.25 eV": 4.1, "1.5 eV": 4.3, "2 eV": 10, "3 eV": 13, "5 eV": 7.7}, "colour_CIELAB": {"L*": 68, "a*": 0, "b*": -8, "C*": 8}, "sunlight_absorbed_by_an_opaque_piece_percent": 47, "daylight_through_a_10_nm_film_percent": 37, "absorption_of_a_small_sphere_in_water_um2_per_um3": {"400 to 700 nm": 15, "700 to 1350 nm": 13}, "mean_interband_ε2_from_800_to_2500_nm": 11}, "structure": {"cell": {"a": 6.101}, "sites": [["Mn", "4a", 0, 0, 0], ["Rh", "4c", 0.25, 0.25, 0.25], ["Sb", "4b", 0.5, 0.5, 0.5]], "relaxed_in": "r²SCAN", "starting_structure": "a measured one from the Crystallography Open Database"}, "ground_state": {"method": "r²SCAN", "program": "dft", "energy_above_hull_meV_per_atom": 27, "magnetic_order": "ferromagnetic", "kind_of_order_is_decided_in_this_method": false}, "notes_on_the_results": {"notes": ["The mean ε₁ first rises through zero at 1.52 eV, but with an ε₂ of 5.2 that is too damped to count as a plasmon. The lowest zero that is sharp, or has little loss, is the plasmon at 15.30 eV.", "Up to 8 eV, the mean ε₂ of the transitions between bands has local peaks of 15 at 2.6 eV and 8.7 at 5.5 eV. It is already over 1 at 0.3 eV, the lowest energy that is looked at, so no onset is given. A clear window, in which it stays under 1 just above the plasmon, is looked for only where the plasmon lies under 5 eV.", "Between 0.5 and 5 eV, a small sphere of it in water absorbs with its most prominent peak at 1.42 eV, where its cross-section for each volume is 29 μm² per μm³ and ε is −3.2 + 5.3i. By 5 eV that cross-section has risen further, to 53. The sphere's plasmon needs ε₁ near −3.5 and a small ε₂.", "The remaining notes are on the crystal's structure and ground state.", "The crystal lies 27 meV per atom above another structure of this formula, one built by analogy with a form of MnCoSb, in space group Fm-3m.", "The magnetic order is undecided, since the lowest states are too close to rank with confidence."]}, "run_times": {"this_property": ["r²SCAN single point with independent-particle optics (3 atoms, 16×16×16 k-mesh, 28 empty bands, spin-polarised): 3.5 min on 4 vCPUs (AMD EPYC)."]}}